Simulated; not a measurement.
{"step": "Ta(NH)F2* → TaNF2* + H*", "face": "ε-TaN(10-11)", "about": "Part of a network of reactions for the thermal atomic layer deposition of TaN on itself. The slab was cut from the crystal at rev-vdW-DF2's lattice (a = 5.210, c = 2.913 Å), and is 9.2 Å thick, with its lowest 58% of atoms held and N outermost. In rev-vdW-DF2 it had the lowest surface energy of 12 endings with the film's own formula, of 4 low-index faces that aren't polar, each in its smallest cell. In rev-vdW-DF2's tests of this slab with Cl, CO and an adatom, a finer k-mesh than the energies' moved an energy of adsorption by up to 0.02 eV (0.7%), a wider cell (where the site was the same) by 0.006 eV (0.3%), and more held layers by 0.03 eV (1.1%), where the percentages are of those energies' mean size. Vibrations are taken on a rigid slab, so by the reduced mass the stretch of a bond to one of its N, other than H's, can be a quarter or more too low. The film is taken to be this form of the crystal, though it may grow in another, or be amorphous.", "method": "Plane-wave PAW DFT in our DFT code. rev-vdW-DF2 made the structures and vibrations, from starts that learned potentials proposed, and r²SCAN+rVV10, optB88-vdW and RPBE are single points on those structures. optB88-vdW is close kin to rev-vdW-DF2, so their agreement shows little, and RPBE has no dispersion, so it binds large fragments too weakly. A star marks what is adsorbed. Each fragment is alone in its cell on a clean face, where a film that grows is crowded and rough. Energies are electronic, with no zero-point energy unless they say so. The slab is Ta48N48, with its lowest 56 atoms held, in a cell of 1.12 nm² by 25 Å, with a dipole correction. Its k-mesh is 2×2 shifted for structures and 3×3 shifted for energies, which are extrapolated from a Gaussian smearing of 0.2 eV. Each energy had a search for lower electronic states. rev-vdW-DF2's also tested for a magnet, and the other methods have spin only where it found one. Wavenumbers are with the slab held still, so by the reduced mass the stretch of a bond to one of its atoms is too low, by up to about half where that atom is much the lighter. Reactants and products are each at their lowest found, and apart, from runs that aren't among those timed here. Atoms count as bonded within 1.22 times the sum of their covalent radii plus 0.1 Å, and hollows of different stacking aren't told apart.", "search": "The learned potential PET-MAD began 18 scans and 40 guesses with the bonds half made, and refined the lowest, which it also tried at 24 other places. Another learned potential climbed from 32 copies of the lowest tops. DFT tried 2 of the lowest paths, and a lower one may exist. Moves between sites and conformers are taken to be faster than the step. One calculator jumped between all these structures, which is the likely cause of any warning on its trajectory's energy.", "known_errors": ["Against 15 barriers of small molecules on Ru, Rh, Ir and NiAl, derived from measurements (three are those of functionals that match molecular beams, one of them RPBE), the mean absolute error was 0.41 eV (46% of the mean size) in rev-vdW-DF2, 0.50 (55%) in r²SCAN+rVV10, 0.35 (39%) in optB88-vdW and 0.16 (18%) in RPBE. On average rev-vdW-DF2 put the 7 from the gas 0.56 eV (77%) too low, the 5 splittings on the surface 0.29 eV (31%) too low and the 3 recombinations 0.28 eV (22%) too high. In rev-vdW-DF2, 29 differences between them of over 0.2 eV (0.87 on average) were 58% off, and 86% had the right sign. So rev-vdW-DF2 missed our pass mark (0.2 eV and 25%, with differences under 50% off and 85% right in sign). RPBE met it. Trends between faces are barely tested. No measured case had a halogen, a precursor or a large ligand, or was on Mo or a silicide.", "In all 26 whole reactions that were checked against tabulated enthalpies (of metal halides, carbonyls and RuO₄), all four methods put the way from the gaseous precursor to the film too far uphill, by a mean 1.6 to 1.9 eV a molecule (47% to 57% of the mean size). Their spread doesn't show this error, and how it's shared among the steps is unknown.", "A random 162 steps were searched again on PET-MAD alone, about three times as hard and from another seed. In rev-vdW-DF2 its top was over 0.1 eV lower (about 14% of a typical barrier) in 24, and that much higher in 11. Only 10 of the lower ones were converged saddles that lead to the products, and those were at most 0.5 eV lower.", "As a test of the program alone, VASP made r²SCAN+rVV10 single points on the same structures for 1099 steps of smaller fragments without spin. Its barriers differed from our DFT code's by a mean 0.004 eV (0.6% of their mean size), and by at most 0.03."], "outcome": "The top is a saddle that was converged on DFT's forces, with a negative curvature along its mode. DFT relaxations from its two sides gave the structures before and after it. Those could stop at 0.05 eV/Å, so either may be a shelf and no true minimum.", "top_above_the_reactants_eV": {"rev-vdW-DF2": 0.86, "r²SCAN+rVV10": 0.99, "optB88-vdW": 0.95, "RPBE": 1.03, "range": "0.17 eV, 18% of their mean size (0.13 eV without RPBE)"}, "reaction_energy_eV": {"rev-vdW-DF2": -0.87, "r²SCAN+rVV10": -0.85, "optB88-vdW": -0.82, "RPBE": -0.67, "range": "0.20 eV, 25% of their mean size (0.05 eV without RPBE)", "signs": "agree"}, "rates": {"about": "By transition-state theory, at kT/h over the highest in free energy of the top and the two sides, with no tunnelling, diffusion or count of equivalent paths. Where two fragments meet, a constant is per site, and is to be multiplied by both coverages. The adsorbate's atoms vibrate harmonically on a rigid slab, with imaginary modes and those under 50 cm⁻¹ raised to that, which understates the entropy of what is loosely bound.", "°C": [200, 300, 400], "forward": {"rev-vdW-DF2_zero_point_change_to_the_top_eV": -0.18, "rev-vdW-DF2_prefactor_over_the_top_at_300_°C_per_s": "8.3e+12", "log10_rate_constant_per_s": {"rev-vdW-DF2": [5.7, 7.0, 7.9], "r²SCAN+rVV10": [4.2, 5.8, 6.9], "optB88-vdW": [4.7, 6.1, 7.2], "RPBE": [3.8, 5.5, 6.6], "range": [1.9, 1.5, 1.3], "range_without_RPBE": [1.5, 1.2, 1.0]}}, "backward": {"rev-vdW-DF2_zero_point_change_to_the_top_eV": -0.1, "rev-vdW-DF2_prefactor_over_the_top_at_300_°C_per_s": "1.4e+13", "log10_rate_constant_per_s": {"rev-vdW-DF2": [-4.2, -1.1, 1.1], "r²SCAN+rVV10": [-5.5, -2.1, 0.2], "optB88-vdW": [-4.7, -1.5, 0.7], "RPBE": [-4.0, -0.9, 1.2], "range": [1.5, 1.2, 1.0], "range_without_RPBE": [1.3, 1.0, 0.9]}}}, "in_rev-vdW-DF2": {"apart": {"Ta(NH)F2*": "Ta to 1 N and 4 Ta; F to 1 Ta; N to 2 Ta", "TaNF2*": "Ta to 2 N and 4 Ta; F to 1 Ta; N to 2 Ta", "H*": "H to 2 Ta"}, "along_the_path": {"before": {"eV_against_the_top_on_the_structures_mesh": -0.76, "parting_N4–H5_Å": 1.04, "bonded": "Ta to 2 N and 4 Ta; F to 1 Ta; N to 2 Ta"}, "top": {"eV_against_the_top_on_the_structures_mesh": 0.0, "parting_N4–H5_Å": 1.38, "bonded": "Ta to 2 N and 4 Ta; F to 1 Ta; N to 2 Ta; H to 1 Ta"}, "after": {"eV_against_the_top_on_the_structures_mesh": -1.23, "parting_N4–H5_Å": 2.47, "bonded": "Ta to 2 N and 4 Ta; F to 1 Ta; N to 2 Ta; H to 2 Ta"}}, "at_the_top": {"bonds_to_the_slab_Å": {"Ta1–N(s)": [2.0, 2.19], "Ta1–Ta(s)": [2.78, 3.19, 3.27, 3.44], "F3–Ta(s)": [2.13], "N4–Ta(s)": [2.12, 2.19], "H5–Ta(s)": [2.12]}, "own_bonds_Å": {"Ta1–F2": 1.9, "Ta1–F3": 2.1, "Ta1–N4": 2.01}, "bader_charge_e": -0.57, "bader_charges_e": {"Ta1": 2.26, "F2": -0.66, "F3": -0.74, "N4": -1.35, "H5": -0.07}, "work_function_eV": {"clean": 4.28, "with_it": 4.86}, "d_band_centre_of_the_bonded_atoms_when_clean_eV": 0.92, "largest_move_of_a_slab_atom_Å": 0.13, "wavenumbers_cm-1": "1417i 80 99 132 149 159 189 327 334 419 460 495 624 651 1161", "structure_Å": "Ta1 0.00 0.00 1.11; F2 -0.24 -0.37 2.95; F3 2.02 0.44 1.51; N4 -1.58 1.13 0.60; H5 -2.94 0.90 0.63; Ta(s) -1.36 0.09 -1.32; Ta(s) 0.64 -2.52 -0.87; Ta(s) 0.59 2.73 -0.89; N(s) 0.69 0.67 -0.85; Ta(s) 2.79 0.10 -0.44; N(s) -0.89 -1.50 0.12; Ta(s) -2.55 2.67 -0.48"}}, "run_times": ["a search for a fragment's poses with the learned potential PET-MAD (101 atoms): 415 s on 16 vCPUs (AMD EPYC).", "a search for a step's saddles with the learned potential PET-MAD (101 atoms): 916 s on 16 vCPUs (Intel Xeon).", "rev-vdW-DF2 search for a saddle and its ends in our DFT code, with the learned potential PET-MAD choosing the steps (101 atoms): 2,068 s on 16 vCPUs (AMD EPYC).", "rev-vdW-DF2 relaxation of a slab in our DFT code (96 atoms): 72 s on 16 vCPUs (AMD EPYC).", "rev-vdW-DF2 single point on a slab in our DFT code, with a search for lower electronic states, 3 runs (96 to 101 atoms): 51 to 1,028 s each on 16 vCPUs (Intel Xeon).", "r²SCAN+rVV10 single point on a slab in our DFT code, with a search for lower electronic states, 2 runs (96 to 101 atoms): 514 to 798 s each on 16 vCPUs (Intel Xeon).", "optB88-vdW single point on a slab in our DFT code, with a search for lower electronic states, 2 runs (96 to 101 atoms): 78 to 110 s each on 16 vCPUs (AMD EPYC).", "RPBE single point on a slab in our DFT code, with a search for lower electronic states, 2 runs (96 to 101 atoms): 68 to 153 s each on 16 vCPUs (AMD EPYC, Intel Xeon).", "searches for saddles and their ends with a learned potential, and not DFT (101 atoms): 19 s on one shared H100.", "rev-vdW-DF2 force constants of an adsorbate by finite differences in our DFT code (101 atoms): 612 s on 16 vCPUs (AMD EPYC)."]}